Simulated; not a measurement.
{"formula": "KCe2Br6", "space_group": "C2/m", "property": "orbital make-up of the electronic states", "method": {"name": "r²SCAN+U (U = 1 eV on Ce), with Löwdin's projections of the states", "program": "dft", "known_error": "We haven't tested it with a U on an f shell, and without a U another choice of orbitals often changes a share by 10 to 60% of itself, and typically moves a centre by 0.1 eV, or by 0.3 for an early metal's d and 0.7 for a metal's p."}, "notes": ["The DFT code projects the states on free atoms' orbitals, made orthogonal by Löwdin's method, and our own script averages over energy, so counts and shares are approximate.", "A shell's centre is the mean energy of the middle 80% of its filled states, over all its element's atoms, and its marks are the means around their 10% and 90% points. Its count includes its share of the bonds, so a formally empty shell has one too.", "Energies are from the valence-band top, and states are counted down to −12 eV, or −17 for K 3p, Ce 5d and Br 4p. A shell may have gaps between its marks, so its centre is a mean and needn't be a level. Weight in a distant band can pull a mark far out, and the centre too.", "The U lowers the filled states of the shell that it acts on and raises the empty ones, so these figures depend on its size.", "The shares of the highest filled and the lowest empty state are means over any states that are degenerate with them. Those within 0.3 eV can differ, since a flatter band nearby can outweigh that state.", "The rest of the states lies in shells that aren't named, such as most elements' outer s, or in no orbital, as between the atoms. Most metals' empty p shells aren't projected on, so their neighbours' counts and shares take in part of that weight.", "The d shell of Ce is wide enough to take in part of the neighbours' states, so its weight in the filled states can be too high.", "These states are calculated without spin–orbit coupling, which would split Br 4p and Ce 4f.", "The remaining notes are on the crystal's structure and ground state.", "In our tests on UO₂, CeO₂ and CeF₃, the gap in r²SCAN+U was about 1 to 3 eV too narrow (against the measured gaps in Chen and Kaltsoyannis, J. Phys. Chem. C 126, 11426, 2022; Lukens et al., Chemical Science, 2023; and Itoh et al., Journal of Luminescence, 2009).", "r²SCAN+U can choose the wrong magnetic order, or give one to a crystal that really has none."], "caution": "The crystal's structure or ground state is in some doubt; see the notes after the results.", "values": {"filled_shells": {"K 3p": {"electrons_per_atom": 5.8, "centre_eV": -16.11, "lower_mark_eV": -16.1, "upper_mark_eV": -16.1}, "Ce 5d": {"electrons_per_atom": 1.1, "centre_eV": -5.6, "lower_mark_eV": -6.0, "upper_mark_eV": -3.6}, "Ce 4f": {"electrons_per_atom": 1.5, "centre_eV": -0.83, "lower_mark_eV": -2.0, "upper_mark_eV": 0.0}, "Br 4p": {"electrons_per_atom": 5.5, "centre_eV": -5.28, "lower_mark_eV": -6.0, "upper_mark_eV": -4.7}}, "shares_within_0.3_eV_of_the_valence_band_top_percent": {"Ce 4f": 83, "Ce 5d": 14, "Br 4p": 1, "the rest": 2}, "shares_within_0.3_eV_of_the_conduction_band_bottom_percent": {"Ce 4f": 92, "Ce 5d": 5, "Br 4p": 2, "the rest": 1}, "shares_of_the_highest_filled_state_percent": {"Ce 4f": 78, "Ce 5d": 18, "Br 4p": 2, "the rest": 2}, "shares_of_the_lowest_empty_state_percent": {"Ce 4f": 92, "Ce 5d": 5, "Br 4p": 1, "the rest": 1}, "other_spins_edge_below_the_valence_band_top_eV": 4.49, "other_spins_edge_above_the_conduction_band_bottom_eV": 0.59, "top_and_bottom_have_opposite_spins": false}, "structure": {"cell": {"a": 7.808, "b": 13.443, "c": 6.937, "beta": 90.26}, "sites": [["K", "2a", 0, 0, 0], ["Ce", "4h", 0, 0.3365, 0.5], ["Br", "4i", 0.3582, 0, 0.7443], ["Br", "8j", 0.1786, 0.1804, 0.2603]], "relaxed_in": "r²SCAN+U (U = 1 eV on Ce)", "starting_structure": "a calculated one from the Alexandria database"}, "ground_state": {"method": "r²SCAN+U", "program": "dft", "energy_above_hull_meV_per_atom": 32, "magnetic_order": "ferromagnetic", "kind_of_order_is_decided_in_this_method": false}, "notes_on_the_results": {"notes": ["The highest energy at which K 3p holds most of the states is −16.05 eV, and the next band begins 9.75 eV above that.", "The remaining notes are on the crystal's structure and ground state.", "The crystal's structure is within 0.1 Å of space group P-31m.", "The crystal's relaxation began in space group C2/c with 18 atoms in the primitive cell, and ended within 0.03 Å of the higher symmetry of space group C2/m.", "The magnetic order is undecided, since the lowest states are too close to rank with confidence.", "The electrons with a U may settle in several states, and this is the lowest that a search found in this cell."]}, "run_times": {"this_property": ["r²SCAN+U single point with density of states (18 atoms, 45 k-points, 288-point k-mesh for the density of states, spin-polarised): 4.2 min on 16 vCPUs (Intel Xeon)."]}}